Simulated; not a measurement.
{"film": "amorphous In–Ga–Zn oxide (In:Ga:Zn = 5:1:3)", "defect": "one added H", "method": "Plane-wave PAW DFT in VASP 6.6.1, with the potentials In_d, Ga_d_GW, Zn, O and H, at 450 eV, in a periodic amorphous cell of about 72 metal atoms, made self-consistent at the one k-point (¼, ¼, ¼). Each run begins with a rough one in PBEsol, which in a charged cell gives a BRMIX warning, as it starts from neutral atoms. Every run is a single point at a structure that r²SCAN relaxed in our DFT code, in a cell that a learned potential had quenched. A defect's structure is a minimum from a search about one site. It needn't be the lowest there, nor its charge the stable one. The cell has one defect for about 100 O, and a uniform background cancels any charge. Its O are matched to the perfect film's by the least movement, which also names any vacant site, and a distance from the defect is from the nearest of that site and its H. r²SCAN and LAK are meta-GGAs, and HSE06 is a screened hybrid. A quadrupole coupling, as NMR sees it, is C_Q = eQV_zz/h, where V_zz is the largest principal value in size of the electric field gradient at the nucleus, with the atoms at rest and no spin. η is that tensor's asymmetry, from 0 to 1, and near 1 the sign of C_Q means little. Q is 2.85783 for ²H, −25.58 for ¹⁷O, 772 for ¹¹⁵In, 107 for ⁷¹Ga and 122 for ⁶⁷Zn, in mb (Pyykkö, Mol. Phys. 116, 1328, 2018), the last good to 8%. The cores are frozen, so their polarisation is left out. The atoms described are any H, any hydroxyl's O, the nearest metal to any H on metal and, where electrons are trapped, the nearby metal or pair of metals whose spheres gain most s electrons in r²SCAN. Beside an H, those must also match the metals that hold the electrons in our DFT code. If that leaves no O or no metal, the most changed one is added, which is that within 4 Å whose 1s level the defect moves most, up or down. In, Ga and Zn count as bonded to O within 2.65, 2.35 and 2.5 Å, and to H within 2.45, 2.2 and 2.25, and H to O within 1.3.", "film's_making": "The film is modelled by 6 cubic, periodic and stoichiometric cells of 168 atoms, with no surface and no hydrogen of their own. A learned potential cooled each from a melt, at 10 K/ps from 1,900 to 700 K, at no pressure. 2 more of this film's cells were dropped for beginning to crystallise. r²SCAN relaxed the cells to zero pressure, though a cube keeps a shear stress of about 1 GPa, and aged them: it put a vacancy (neutral, and +2) or a proton at each O, or a hydride beside each metal atom, relaxed, undid that and relaxed again, and kept any form that was over 0.04 eV lower with no O–O or metal–metal bond. A wider search can still find lower ones. A sputtered or ALD film isn't made so, and its structure may differ.", "known_errors": "Against PySCF's r²SCAN with all electrons in 11 small molecules, the gradients at In, Ga and Zn were on average 10 to 12% too small with the usual potentials, and 2 to 4% with semicore ones, which free the next s and p shells. With either they were about 4% too small at O, and 3% too large at H. In four cells of amorphous InGaZnO₄, semicore potentials raised In's by 10%, Ga's by 9% and Zn's by 4%. No value here is corrected for that. In five defects' cells with the usual potentials, a cutoff of 600 eV or four k-points moved an element's in r²SCAN by under 1% on average. No larger cell was tried, and no second code has repeated a film.", "lab_check": "Against seven measured couplings of Zn, Ga and O in crystalline oxides and hydroxides, r²SCAN's median miss was 20%, which misses our bar of 15%, LAK's 20% and HSE06's 18%. r²SCAN's were 20 to 26% too small at three Ga, 43% at the one Zn, and up to 17% too large at three O. With semicore potentials, which we tried afterwards, its median miss was 18%. We found none at In or H, or in a film.", "series": "Quadrupole couplings: added H atoms in amorphous In–Ga–Zn oxide (In:Ga:Zn = 5:1:3)", "cell": {"name": "cell 3, site 164", "atoms_with_no_defect": "In40 Ga8 Zn24 O96", "side_Å": 12.96, "film's_density_g/cm³": 6.31}, "charge": "−1", "hydrogen_is": "a hydroxyl", "atoms_within_4_Å_of_the_defect_or_described_below,_by_their_numbers_in_this_cell,_xyz_in_Å": "H 168: 0.00 0.00 0.00; O 90: 0.77 -0.34 -0.56; O 137: -1.23 0.24 1.10; Ga 42: 2.24 -0.40 0.61; Ga 44: -0.09 -0.22 2.44; O 98: 1.50 0.66 1.93; In 5: -0.23 -1.87 -1.72; O 72: -2.25 -1.25 -1.14; Zn 59: -2.88 -0.70 0.58; O 160: 0.30 -1.99 2.28; In 21: -2.12 0.86 -2.13; In 10: 0.99 2.27 -1.90; Zn 67: -2.03 2.00 1.32; O 164: -0.75 -0.35 -3.15; Zn 58: 1.56 2.67 1.34; O 84: -2.75 2.11 -0.51; O 76: -0.38 2.94 2.02; O 91: 2.77 -2.18 0.81; O 120: -0.71 -3.56 -0.34; O 151: 2.42 2.77 -0.44; Zn 51: -1.32 3.36 -1.22; O 123: 1.63 0.92 -3.35; O 78: 3.87 0.17 0.06; O 146: 1.53 -2.53 -2.61", "about_this_form": ["In r²SCAN this form's highest filled level lies over the conduction edge or within 0.3 eV of it, so in a larger cell the band may take its electrons.", "Its H is bonded as at charge +1, and metals nearby trap the two further electrons. Except in Ga-rich films with no In, such forms nearly always lie over their site's form at +1 in HSE06, even with the Fermi level at the conduction edge.", "The film doesn't go back once this defect is undone, so its changes include a lasting rearrangement."], "nuclei": [{"nucleus": "²H of atom 168", "is": "a hydroxyl's H", "neighbours_(and_how_many_O_each_metal_has)": "nearest O at 1.010 and 1.67 Å; its O has Ga at 1.89 Å (4 O), In at 2.16 Å (6 O)", "C_Q_MHz": {"r²SCAN": 0.17, "LAK": 0.167, "HSE06": 0.171}, "η": {"r²SCAN": 0.14, "LAK": 0.14, "HSE06": 0.14}}, {"nucleus": "¹⁷O of atom 90", "is": "a hydroxyl's O", "neighbours_(and_how_many_O_each_metal_has)": "Ga at 1.89 Å (4 O), In at 2.16 Å (6 O); H at 1.010 Å", "from_the_defect_Å": 1.01, "in_the_perfect_film": "Ga at 1.83 Å (4 O), In at 2.20 Å (6 O), In at 2.24 Å (6 O)", "moved_from_there_Å": 1.0, "in_the_perfect_film_in_r²SCAN": {"C_Q_MHz": 3.52, "η": 0.11}, "C_Q_MHz": {"r²SCAN": 5.0, "LAK": 4.95, "HSE06": 5.18}, "η": {"r²SCAN": 0.82, "LAK": 0.95, "HSE06": 0.76}}, {"nucleus": "¹¹⁵In of atom 10", "is": "a metal with a share of the trapped electrons", "neighbours": "O at 2.08, 2.10 and 2.20 Å; nearest metal Zn at 2.64 Å", "from_the_defect_Å": 3.13, "in_the_perfect_film": "O at 2.03, 2.04, 2.14, 2.15 and 2.51 Å; nearest metal Ga at 3.03 Å", "moved_from_there_Å": 0.74, "s_electrons_gained_in_r²SCAN": 0.14, "in_the_perfect_film_in_r²SCAN": {"C_Q_MHz": -334, "η": 0.5}, "C_Q_MHz": {"r²SCAN": 243, "LAK": 250, "HSE06": 260}, "η": {"r²SCAN": 0.59, "LAK": 0.67, "HSE06": 0.63}}, {"nucleus": "⁶⁷Zn of atom 51", "is": "a metal with a share of the trapped electrons", "neighbours": "O at 1.89, 2.01 and 2.03 Å; nearest metal In at 2.64 Å", "from_the_defect_Å": 3.81, "in_the_perfect_film": "O at 1.86, 1.94, 1.97 and 2.07 Å; nearest metal Zn at 2.69 Å", "moved_from_there_Å": 0.49, "s_electrons_gained_in_r²SCAN": 0.05, "in_the_perfect_film_in_r²SCAN": {"C_Q_MHz": -25.5, "η": 0.72}, "C_Q_MHz": {"r²SCAN": -22.8, "LAK": -22.6, "HSE06": -23.4}, "η": {"r²SCAN": 0.51, "LAK": 0.57, "HSE06": 0.55}}], "other_atoms_within_4_Å": {"columns": "the atom (and its neighbours), its distance from the defect in Å, C_Q in MHz in the perfect film in r²SCAN, the same here in r²SCAN, LAK and HSE06, and η here in r²SCAN", "rows": ["O 137 (GaZn2) 1.67 -3.16 -2.98 -2.79 -3.16 0.34", "Ga 42 (4 O) 2.36 13.9 19.1 19.1 19.7 0.82", "Ga 44 (4 O) 2.45 -11.2 -16.3 -16.3 -17.2 0.99", "O 98 (Ga2Zn) 2.53 4.42 3.93 3.73 4.06 0.44", "In 5 (6 O) 2.55 151 -106 -106 -114 0.71", "O 72 (In3Zn) 2.81 3.65 2.52 2.36 2.67 0.69", "Zn 59 (4 O) 3.02 27.4 34.0 34.5 34.3 0.63", "O 160 (In2Ga) 3.04 5.48 5.44 5.03 5.70 0.46", "In 21 (5 O) 3.12 233 -230 -228 -243 0.05", "Zn 67 (4 O) 3.14 -12.3 11.7 12.1 11.8 0.74", "O 164 (In3Ga) 3.25 -2.33 2.65 2.49 2.67 0.41", "Zn 58 (4 O) 3.37 11.5 15.0 15.5 15.5 0.82", "O 84 (In2Zn2) 3.51 1.46 3.80 3.60 3.90 0.34", "O 76 (InZn3) 3.59 2.17 2.36 2.28 2.44 0.11", "O 91 (In2GaZn) 3.62 2.03 2.45 2.33 2.52 0.88", "O 120 (In4) 3.64 2.30 -2.46 -2.30 -2.62 0.88", "O 151 (InGaZn) 3.71 4.85 4.25 3.90 4.39 0.39", "O 123 (In2Ga) 3.84 -3.38 5.32 5.01 5.54 0.12", "O 78 (In2Ga) 3.87 4.15 3.97 3.60 4.20 0.49", "O 146 (In2Zn2) 3.95 -3.06 -2.47 -2.34 -2.56 0.59"]}, "run_times": ["r²SCAN ground state, with core levels and field gradients, in VASP, 2 runs (168 to 169 atoms): 543 to 668 s each on 16 vCPUs (AMD EPYC, Intel Xeon).", "LAK ground state, with core levels and field gradients, in VASP (169 atoms): 891 s on 16 vCPUs (AMD EPYC).", "HSE06 ground state, with core levels and field gradients, in VASP (169 atoms): 2,884 s on 16 vCPUs (Intel Xeon)."]}